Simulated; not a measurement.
{"formula": "ScCoGa", "space_group": "P6_3/mmc", "property": "relaxed structure and formation energy", "method": {"name": "r²SCAN", "program": "dft", "known_error": "On magnetic metals in our tests, it missed measured formation enthalpies by 0.08 eV per atom and volumes by 2% on average. Its competing phases and elements may have used any of our builds. Put on one zero, their energies agreed within 0.13 meV per atom in nine of ten, but about one magnetic run in fifty ended in another state."}, "notes": ["A learned potential took the relaxation's first steps, and DFT finished it. No distortion of lower symmetry was looked for, except any that an order of spins or orbitals brings, so the crystal may be unstable against one.", "The hull is built from a list of measured and predicted phases of these elements, in the same method. Most of those were relaxed by a learned potential and then loosely by DFT, which in a few left the potential's cell as it was.", "In our tests the cohesive energies of 22 transition metals missed by 0.4 eV per atom on average, and a compound carries its elements' errors in proportion.", "The states at the Fermi level are averaged over about 0.1 eV.", "The formation energy is relative to hcp Sc (ferromagnetic in r²SCAN, unlike the real metal; the moments lower that metal by about 40 meV per Sc atom), ferromagnetic fcc Co (lower in r²SCAN than its usual form) and α-Ga.", "r²SCAN puts the magnetic metals Cr, Fe and Co too low in energy beside many of their compounds, so one that has been made can seem unstable, most of all where that element is among its competing phases. In our tests, the formation energies of CoSb, Co₂P, Zr₂Co, HfCo₂, FeGe, FeSi and Cr₃Si lay about 0.1 to 0.2 eV per atom above measured ones, but those of Pt's alloys with Cr or Fe (CrPt₃, FePt, FePt₃ and Fe₃Pt) lay about as far below.", "r²SCAN can give a metal moments that are too large, or that the real one lacks, and can choose the wrong order."], "caution": "Some of these results are doubtful; see the notes after them.", "values": {"formation_energy_eV_per_atom": -0.417, "energy_above_hull_meV_per_atom": 100, "cohesive_energy_eV_per_atom": 4.28, "band_gap_eV": 0.0, "states_at_fermi_level_per_eV_per_atom": 0.68, "unenhanced_sommerfeld_coefficient_mJ_per_K2_per_mol_of_atoms": 1.6, "density_g_per_cm3": 6.11, "volume_Å3_per_atom": 15.73, "magnetic_order": "antiferromagnetic", "kind_of_order_is_decided_in_this_method": true, "net_moment_μB_per_formula_unit": 0.0, "dimensions_of_bonding": 3, "is_polar": false, "nearest_neighbours_Å": {"Co–Ga": 2.45, "Sc–Ga": 2.88}, "neighbours": {"Sc": "6 Ga at 2.88 Å, 6 Co at 2.88 Å and 2 Sc at 3.03 Å", "Co": "5 Ga (3 at 2.45 and 2 at 3.03 Å) and 6 Sc at 2.88 Å", "Ga": "5 Co (3 at 2.45 and 2 at 3.03 Å) and 6 Sc at 2.88 Å"}, "shortest_distances_of_other_pairs_Å": {"Co–Co": 3.9, "Ga–Ga": 3.9}, "lowest_mixture_of_other_formulas": [{"formula": "Sc2Co3Ga", "space_group": "P6_3/mmc", "share_of_atoms": 0.571, "formation_energy_eV_per_atom": -0.416, "structure_is_from": "OQMD"}, {"formula": "Sc3CoGa5", "space_group": "P-62m", "share_of_atoms": 0.429, "formation_energy_eV_per_atom": -0.651, "structure_is_by_analogy": true}], "energy_above_that_mixture_meV_per_atom": 100}, "structure": {"cell": {"a": 4.24, "c": 6.065}, "sites": [["Sc", "2a", 0, 0, 0], ["Co", "2c", "1/3", "2/3", 0.25], ["Ga", "2d", "1/3", "2/3", 0.75]], "relaxed_in": "r²SCAN", "before_relaxation": {"source": "a calculated one from the Alexandria database", "space_group": "P6_3/mmc", "cell": {"a": 4.226, "c": 6.047}, "sites": [["Sc", "2a", 0, 0, 0], ["Co", "2c", "1/3", "2/3", 0.25], ["Ga", "2d", "1/3", "2/3", 0.75]]}}, "notes_on_the_results": {"notes": ["Another structure of this formula, one built by analogy with a form of YCoGa, in space group Pnma, lies 63 meV per atom below the crystal. That structure has a formation energy of −0.480 eV per atom and 15.9 Å³ per atom, and is listed with 12 atoms in its primitive cell. On its own mesh of k-points, that structure's gap is zero in r²SCAN.", "In its magnetic order, a distortion strains the crystal by up to 0.5% and shifts atoms by up to 0.01 Å, which is averaged out in the structure that is given."]}, "run_times": {"relaxation_and_ground_state": ["The learned potential PET-OMat, first guess at the structure, which DFT may not use (6 atoms): 11 s on 4 vCPUs (AMD EPYC).", "r²SCAN single point, 8 runs (6 atoms): from 7 s (567 k-points, light settings) to 26 s (1,152 k-points, spin-polarised) on 4 vCPUs (Intel Xeon), summing to 1.8 min.", "r²SCAN single point, 6 runs (12 atoms, spin-polarised): from 13 s (350 k-points, light settings) to 22 s (400 k-points, light settings) on 16 vCPUs (Intel Xeon), summing to 1.9 min.", "r²SCAN relaxation (6 atoms, 486 k-points, spin-polarised, 5 steps): 22 s on 4 vCPUs (Intel Xeon).", "r²SCAN relaxation, 3 runs (spin-polarised): from 9 s (6 atoms, 1,152 k-points, 5 steps) to 86 s (12 atoms, 225 k-points, 11 steps) on 16 vCPUs, summing to 2.0 min.", "r²SCAN single point with band energies (12 atoms, 480 k-points, bands at 212 k-points, spin-polarised): 28 s on 16 vCPUs (Intel Xeon).", "Together these used 80 vCPU-minutes."]}}